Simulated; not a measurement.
{"film": "amorphous Sc₂O₃", "gas": "Ar", "method": "Plane-wave PAW DFT in VASP 6.6.1, at Γ, in fixed periodic cells with one neutral molecule or atom of the gas. The learned potential PET-MAD-S 1.6, with D3, proposed the sites and paths, and chose the optimiser's steps. Any structure here was then relaxed on r²SCAN+rVV10's own forces, with a cutoff of 400 eV and VASP's standard PAW datasets for most non-metals. Those settings also gave the vibrations, and leave multiple bonds such as N₂'s about 1% too long. Energies are single points at those structures, with more accurate datasets and a cutoff of 600 eV, in r²SCAN+rVV10, rev-vdW-DF2, PBE0-D3(BJ) and r²SCAN. The last lacks long-range dispersion, and any of them may prefer another site or path than the first's. Spin is assumed to be absent. Energies have no zero-point or thermal term, unless they say so.", "cells": "The film is modelled by 6 periodic cells, with no surface, which were chosen from 11 for a low energy and a wide gap. First the learned potential PET-MAD-S 1.6 quenched them from the melt at a median of about 300 K/ps, with springs to keep hot anions from pairing. r²SCAN, in an earlier build of our DFT code, then aged each by keeping whichever of over 100 local disturbances lowered it, and r²SCAN+rVV10 relaxed it to zero stress. This case tried 5 of them, with their atoms relaxed again in VASP.", "check_against_measurements": "This case has no verdict of its own. r²SCAN+rVV10's medians, with zero-point energy, were compared with measurements by marks that were set beforehand. For He, Ne, H₂, O₂, Ar and N₂ in plain, melt-quenched amorphous SiO₂ they're 0.07 eV from silica glass's heats of solution on average, and five bind too strongly. That passes the mark of 0.1 eV, but is 64% of their mean size, so it shows little more than that they're small. SiO₂ of ordinary density that was built by bond switching does the same.", "known_errors": "These are in r²SCAN+rVV10, with percentages of the values' mean size. A case's cells scatter by 0.12 eV (33%) on average, as a standard deviation, so a median of five is itself rough. In cells of 22 films, nearly all of light elements, eight k-points, relaxing at the final settings, or single points in a second code (our DFT code) each moved the value by at most 0.006 eV (under 2%) on average, as did eight copies of the cell with one molecule, in the learned potential. A harder search from another seed found a site more than 0.05 eV lower in 1 of 30 cells, by 0.38 eV (57% of that one).", "film_alone": {"atoms_in_a_cell": {"O": 63, "Sc": 42}, "density_g_per_cm3": 3.84, "median_gap_at_Γ_eV": {"r²SCAN+rVV10": 4.22, "rev-vdW-DF2": 3.73, "PBE0-D3(BJ)": 6.22, "r²SCAN": 4.23}}, "definitions": "A cell's energy of solution is that of moving one molecule or atom from the vacuum to the lowest site found in that cell, and is negative where it binds. The gas has to stay whole, with no new covalent bond, though it may bind to a metal's ion, and H₂O, NH₃, HF and H₂ to any cation. The potential relaxed it from dozens of starts in each cell, and r²SCAN+rVV10 from the lowest few of those. A real film also has rare sites that cells so small lack, which could hold the first of a gas more tightly. The gas's vibrations are harmonic, with the film held. One whose force constant is negative or under 0.05 eV/Å² is listed as soft, and is raised to that wherever it's used. The film's strain energy is that of its atoms as they stand, with the gas taken away, minus the relaxed film's. Two of the film's atoms count as bonded up to 0.33 Å beyond their covalent radii's sum, but not a metal to a metal, Si or Ge, nor two cations that only share an edge. A bond is listed as broken or made only if their distance also changes by more than 0.5 Å.", "cells_with_a_value": 5, "median_energy_of_solution_eV": {"r²SCAN+rVV10": 1.94, "rev-vdW-DF2": 2.13, "PBE0-D3(BJ)": 1.78, "r²SCAN": 2.24}, "methods_with_dispersion_agree": {"on_the_sign": true, "spread_eV": 0.35, "as_a_percent_of_r²SCAN+rVV10's": 18}, "r²SCAN+rVV10's_median_with_the_gas's_zero-point_energy_eV": 1.97, "by_cell": {"cell 1": {"energy_above_the_free_gas_eV": {"r²SCAN+rVV10": 1.94, "rev-vdW-DF2": 2.13, "PBE0-D3(BJ)": 1.78, "r²SCAN": 2.24}, "r²SCAN+rVV10": {"zero-point_energy_above_the_free_gas's_eV": 0.03, "gas's_wavenumbers_per_cm": [120, 150, 240], "nearest_contacts_Å": "Ar···O 2.65, Ar···O 2.75, Ar···O 2.75, Ar···Sc 2.77, Ar···Sc 2.80, Ar···O 2.90", "gas's_Bader_charge": -0.04, "from_its_centre_to_the_untouched_film's_nearest_atom_Å": 1.22, "film's_largest_move_Å": "Sc 1.82", "film's_strain_energy_eV": 1.41, "part_of_that_which_stays_once_the_film_is_relaxed_without_the_gas_eV": 1.19, "film's_bonds_changed": {"broken": {"Sc–O": 12}, "made": {"Sc–O": 13}}, "film's_atoms_within_4_Å_of_that_centre": "O 0.78 -1.27 -2.19; O 0.06 -0.19 2.74; O -0.01 2.56 0.99; Sc -1.27 1.33 2.07; Sc 1.60 -2.24 -0.49; O -2.65 -0.93 -0.72; Sc -1.39 -1.85 -2.07; O 1.23 1.81 -2.21; O -2.50 1.89 0.43; O 2.67 -1.41 1.20; O 0.52 -2.99 1.20; Sc 1.55 2.86 -0.43; O -1.60 2.24 -1.96; O -2.75 -0.10 2.17; O 3.13 -0.88 -1.30; O 3.06 1.70 0.17; O -0.71 -3.35 -0.96; Sc 1.44 -1.77 2.74; Sc -0.42 1.33 -3.31; Sc -3.24 0.92 -1.39; Sc 2.35 0.10 -2.91; Sc -1.54 3.52 -0.26; O -1.65 -0.30 -3.48; Sc 3.98 -0.10 0.36"}}, "cell 2": {"energy_above_the_free_gas_eV": {"r²SCAN+rVV10": 2.3, "rev-vdW-DF2": 2.39, "PBE0-D3(BJ)": 2.41, "r²SCAN": 2.63}, "r²SCAN+rVV10": {"zero-point_energy_above_the_free_gas's_eV": 0.04, "gas's_wavenumbers_per_cm": [110, 160, 290], "nearest_contacts_Å": "Ar···O 2.53, Ar···Sc 2.56, Ar···O 2.62, Ar···Sc 2.75, Ar···O 2.81, Ar···Sc 2.84", "gas's_Bader_charge": -0.04, "from_its_centre_to_the_untouched_film's_nearest_atom_Å": 2.06, "film's_largest_move_Å": "Sc 1.42", "film's_strain_energy_eV": 1.22, "part_of_that_which_stays_once_the_film_is_relaxed_without_the_gas_eV": 0.45, "film's_bonds_changed": {"broken": {"Sc–O": 3}, "made": {"Sc–O": 4}}, "film's_atoms_within_4_Å_of_that_centre": "O -1.40 -2.05 -0.45; Sc 2.25 1.22 -0.14; O 1.31 1.59 1.62; Sc -2.03 -0.43 -1.80; O 2.01 0.12 -1.96; Sc -0.76 1.88 1.99; O 1.06 2.52 -1.09; O -2.13 0.24 2.03; Sc 0.45 -2.86 0.62; O -1.79 1.49 -1.82; O 1.61 -2.57 -1.00; Sc -2.54 -1.63 1.18; O 1.89 -1.75 2.00; O -0.47 -1.25 -2.99; O -0.86 -2.30 2.19; O -2.10 2.64 0.64; Sc 1.48 -1.62 -2.77; Sc -0.25 2.51 -2.58; O -3.64 -0.32 -0.28; Sc 0.52 -1.49 3.53; O 0.34 0.45 3.84"}}, "cell 3": {"energy_above_the_free_gas_eV": {"r²SCAN+rVV10": 1.51, "rev-vdW-DF2": 1.64, "PBE0-D3(BJ)": 1.54, "r²SCAN": 1.83}, "r²SCAN+rVV10": {"zero-point_energy_above_the_free_gas's_eV": 0.04, "gas's_wavenumbers_per_cm": [140, 200, 260], "nearest_contacts_Å": "Ar···Sc 2.56, Ar···O 2.68, Ar···O 2.70, Ar···O 2.71, Ar···O 2.75, Ar···O 2.81", "gas's_Bader_charge": -0.05, "from_its_centre_to_the_untouched_film's_nearest_atom_Å": 2.34, "film's_largest_move_Å": "O 0.40", "film's_strain_energy_eV": 0.48, "film's_bonds_changed": "none", "film's_atoms_within_4_Å_of_that_centre": "Sc 1.91 -0.59 1.60; O -1.72 0.29 -2.04; O -1.12 -2.20 -1.10; O -2.34 0.78 1.11; O 2.45 1.20 -0.31; O 0.83 1.06 2.46; Sc -0.88 2.06 1.74; Sc -2.70 -0.82 -0.47; O 1.44 -1.67 -2.00; O 1.19 0.89 -2.62; Sc -0.26 -0.88 -2.90; O 1.63 -2.49 0.81; Sc 1.22 2.57 -1.22; O 0.32 3.18 0.59; Sc 2.85 -0.19 -1.72; Sc 0.57 -3.33 -0.74; O 0.99 -1.50 3.17; O -0.82 3.29 -1.69; O 3.69 -0.87 0.36; O -3.28 -1.83 1.22; Sc -2.23 2.07 -2.58"}}, "cell 4": {"energy_above_the_free_gas_eV": {"r²SCAN+rVV10": 1.11, "rev-vdW-DF2": 1.23, "PBE0-D3(BJ)": 1.21, "r²SCAN": 1.45}, "r²SCAN+rVV10": {"zero-point_energy_above_the_free_gas's_eV": 0.03, "gas's_wavenumbers_per_cm": [150, 180, 210], "nearest_contacts_Å": "Ar···O 2.66, Ar···O 2.79, Ar···O 2.80, Ar···O 2.81, Ar···Sc 2.81, Ar···O 2.83", "gas's_Bader_charge": -0.05, "from_its_centre_to_the_untouched_film's_nearest_atom_Å": 2.08, "film's_largest_move_Å": "O 1.05", "film's_strain_energy_eV": 0.39, "part_of_that_which_stays_once_the_film_is_relaxed_without_the_gas_eV": 0.08, "film's_bonds_changed": {"broken": {"Sc–O": 1}, "made": {"Sc–O": 2}}, "film's_atoms_within_4_Å_of_that_centre": "O -1.89 -1.28 -1.37; O -2.02 -1.06 1.61; O -0.83 2.67 0.10; O 2.57 1.11 0.13; Sc -0.04 2.23 -1.71; O 0.64 -1.40 2.38; Sc 2.45 -0.42 -1.38; Sc 2.33 -0.15 1.80; O 1.35 -2.08 -1.62; O 1.09 0.67 -2.73; O 1.06 1.22 2.67; Sc -3.16 -0.57 0.02; Sc -0.74 0.01 3.15; O 2.97 -1.46 0.39; Sc -0.60 -2.84 -1.71; Sc -0.01 2.88 2.03; Sc -0.75 -2.94 1.82; O -1.38 1.47 -2.91; O -1.70 1.83 2.61; O -3.35 1.47 -0.52; Sc -0.62 -0.09 -3.92"}}, "cell 5": {"energy_above_the_free_gas_eV": {"r²SCAN+rVV10": 2.1, "rev-vdW-DF2": 2.23, "PBE0-D3(BJ)": 2.15, "r²SCAN": 2.42}, "r²SCAN+rVV10": {"zero-point_energy_above_the_free_gas's_eV": 0.04, "gas's_wavenumbers_per_cm": [160, 180, 260], "nearest_contacts_Å": "Ar···O 2.64, Ar···Sc 2.67, Ar···Sc 2.69, Ar···O 2.74, Ar···O 2.75, Ar···O 2.80", "gas's_Bader_charge": -0.04, "from_its_centre_to_the_untouched_film's_nearest_atom_Å": 0.81, "film's_largest_move_Å": "O 1.83", "film's_strain_energy_eV": 1.1, "part_of_that_which_stays_once_the_film_is_relaxed_without_the_gas_eV": 0.2, "film's_bonds_changed": {"broken": {"Sc–O": 3}, "made": {"Sc–O": 6}}, "film's_atoms_within_4_Å_of_that_centre": "O 0.52 -0.57 -2.53; Sc -0.25 1.14 2.40; Sc 1.42 -1.98 -1.13; O -2.24 -1.46 0.61; O -0.17 -0.84 2.61; O 2.07 0.58 1.79; O 0.33 2.67 0.98; O -0.29 2.01 -2.07; Sc -1.47 0.28 -2.54; O 2.76 -0.38 -0.97; Sc -1.43 2.59 -0.15; O -2.05 1.60 1.55; O -2.75 1.01 -0.92; O 0.46 -3.15 0.21; Sc -0.87 -2.53 1.75; Sc 1.69 1.04 -2.51; Sc -3.39 0.15 0.86; O 2.48 2.32 -1.18; Sc 3.46 1.13 0.24; O -2.03 -1.79 -2.45; Sc 2.07 -0.97 3.16"}}}, "run_times": ["r²SCAN+rVV10 relaxation and vibrations of the free gas, in VASP (1 atoms): 98 s on 16 vCPUs (Intel Xeon).", "single points in r²SCAN+rVV10, then rev-vdW-DF2, then r²SCAN, then PBE0-D3(BJ), in VASP, 16 runs (1 to 106 atoms): 177 to 6,352 s each on 16 vCPUs (AMD EPYC, Intel Xeon).", "r²SCAN+rVV10 relaxation of the film alone, in VASP, 15 runs (105 atoms): 303 to 2,633 s each on 16 vCPUs (AMD EPYC, Intel Xeon).", "the search for sites and paths with the learned potential PET-MAD-S 1.6, 5 runs (106 atoms): 7,843 to 10,837 s each on 16 vCPUs (AMD EPYC, Intel Xeon).", "r²SCAN+rVV10 relaxation of the gas at a site, in VASP, 13 runs (106 atoms): 290 to 579 s each on 16 vCPUs (AMD EPYC, Intel Xeon).", "r²SCAN+rVV10 search for the saddle at a top, in VASP, 58 runs (106 atoms): 565 to 5,699 s each on 16 vCPUs (AMD EPYC, Intel Xeon).", "r²SCAN+rVV10 relaxations from both sides of the highest top, in VASP, 6 runs (106 atoms): 1,778 to 5,294 s each on 16 vCPUs (AMD EPYC, Intel Xeon).", "single points in r²SCAN+rVV10, in VASP, 10 runs (105 atoms): 387 to 652 s each on 16 vCPUs (AMD EPYC, Intel Xeon).", "r²SCAN+rVV10 vibrations of the gas in the held film, in VASP, 10 runs (106 atoms): 679 to 1,293 s each on 16 vCPUs (AMD EPYC, Intel Xeon)."]}